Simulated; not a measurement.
{"formula": "CaGa2O4", "space_group": "Pna2_1", "property": "electronic permittivity and Born charges", "method": {"name": "HSE06 perturbation theory, with the ions held, on the structure from r²SCAN", "program": "dft", "known_error": "In our tests of HSE06 on 19 crystals without moments, the electronic permittivity was typically 2% from the measured one, and at worst 35% too low."}, "notes": ["Those differ slightly, which adds to the error of any difference between the runs, and can by itself fail a check.", "The indices and the reflectance, at normal incidence, hold well below the gap and above the vibrations, and the polarisability is by Clausius and Mossotti's relation. A single permittivity is a mean over directions, and the single index and the reflectance follow from the mean electronic permittivity. The principal indices are listed lowest first, and the birefringence is their spread.", "Tensors have x along a and y in the plane of a and b, and a Born tensor is that of the atom at its site's listed position, with a row for each direction of the field. An element's sites are numbered in the structure's order.", "The structure's stability wasn't tested in HSE06.", "The remaining notes are on the crystal's structure and ground state.", "The gap in r²SCAN is typically 20 to 30% too narrow, by our tests."], "caution": "Some of these results are doubtful; see the notes after them.", "values": {"electronic_permittivity": 3.13, "refractive_index": 1.77, "principal_refractive_indices": [1.744, 1.781, 1.785], "birefringence": 0.042, "reflectance_below_the_gap": 0.077, "electronic_polarisability_Å3_per_formula_unit": 9.04, "electronic_permittivity_tensor": [[3.17, 0, 0], [0, 3.04, 0], [0, 0, 3.19]], "born_charges_e": [{"site": "Ca1", "mean": 2.48, "tensor": [[2.48, -0.03, -0.06], [0.02, 2.6, 0.01], [-0.05, -0.05, 2.36]]}, {"site": "Ca2", "mean": 2.38, "tensor": [[2.37, -0.02, -0.15], [-0.01, 2.34, -0.12], [-0.19, -0.07, 2.42]]}, {"site": "Ga1", "mean": 2.66, "tensor": [[2.78, -0.16, 0.15], [0.18, 2.46, 0.19], [-0.16, 0, 2.74]]}, {"site": "Ga2", "mean": 2.64, "tensor": [[2.76, -0.15, -0.24], [-0.42, 2.4, 0], [0.07, 0.22, 2.77]]}, {"site": "Ga3", "mean": 2.79, "tensor": [[2.79, -0.02, -0.21], [-0.11, 2.62, -0.02], [0.18, -0.06, 2.95]]}, {"site": "Ga4", "mean": 2.7, "tensor": [[2.71, -0.01, 0.19], [-0.04, 2.57, -0.18], [-0.08, -0.15, 2.8]]}, {"site": "O1", "mean": -1.93, "tensor": [[-1.94, 0.04, -0.11], [0.12, -2.28, 0.04], [-0.11, 0.07, -1.56]]}, {"site": "O2", "mean": -1.94, "tensor": [[-2.23, 0.23, 0.22], [0.21, -1.56, 0.27], [0.24, 0.2, -2.04]]}, {"site": "O3", "mean": -1.94, "tensor": [[-2.12, 0.28, -0.3], [0.22, -1.72, -0.22], [-0.3, -0.18, -1.98]]}, {"site": "O4", "mean": -1.94, "tensor": [[-1.85, -0.19, 0.09], [-0.17, -1.71, -0.12], [0.09, -0.07, -2.27]]}, {"site": "O5", "mean": -1.96, "tensor": [[-2.12, -0.19, -0.38], [-0.39, -1.6, 0.09], [-0.39, 0.19, -2.15]]}, {"site": "O6", "mean": -1.97, "tensor": [[-1.54, 0.01, -0.1], [0.04, -2.61, 0.08], [-0.1, -0.05, -1.75]]}, {"site": "O7", "mean": -1.99, "tensor": [[-1.86, -0.25, 0.05], [-0.36, -1.75, -0.11], [0.05, -0.04, -2.34]]}, {"site": "O8", "mean": -1.98, "tensor": [[-2.24, -0.13, 0.27], [-0.24, -1.75, 0.37], [0.28, 0.25, -1.94]]}]}, "measured": ["Measured on Ca(GaO2)2 (phase not stated): refractive index 1.778 (at 589 nm, greatest principal value)."], "structure": {"cell": {"a": 10.329, "b": 7.727, "c": 9.133}, "sites": [["Ca", "4a", 0.1144, 0.0027, 0], ["Ca", "4a", 0.1796, 0.4933, 0.0482], ["Ga", "4a", 0.094, 0.6853, 0.6717], ["Ga", "4a", 0.1166, 0.2838, 0.6729], ["Ga", "4a", 0.129, 0.6917, 0.3448], ["Ga", "4a", 0.1517, 0.2399, 0.3458], ["O", "4a", 0.0314, 0.4764, 0.6081], ["O", "4a", 0.0423, 0.2404, 0.8529], ["O", "4a", 0.047, 0.1729, 0.1944], ["O", "4a", 0.0921, 0.1338, 0.5157], ["O", "4a", 0.1798, 0.6578, 0.8443], ["O", "4a", 0.1974, 0.4706, 0.3193], ["O", "4a", 0.2058, 0.7455, 0.5223], ["O", "4a", 0.2037, 0.7946, 0.1789]], "relaxed_in": "r²SCAN", "starting_structure": "a measured one from the Crystallography Open Database"}, "ground_state": {"method": "r²SCAN", "program": "dft", "energy_above_hull_meV_per_atom": 0, "magnetic_order": "none"}, "notes_on_the_results": {"notes": ["The field's k-mesh was a little too coarse. So HSE06's response is corrected by two thirds of the change that r²SCAN shows from that mesh to a converged one, since HSE06's electronic permittivity changed by about that share in our tests. Uncorrected, the mean electronic permittivity is 3.11."]}, "run_times": {"this_property": ["HSE06 single point (56 atoms, 4 k-points): 30 s on 16 vCPUs (AMD EPYC).", "HSE06 DFPT permittivity and Born charges with their ground state (56 atoms, 4 k-points): 26 min on 32 vCPUs (AMD EPYC).", "r²SCAN DFPT permittivity and Born charges with their ground state (56 atoms, 4 k-points): 4.7 min on 16 vCPUs (AMD EPYC).", "r²SCAN DFPT permittivity and Born charges with their ground state (56 atoms, 3×3×3 k-mesh, further k-points of its own for the field's response): 88 s on 16 vCPUs (AMD EPYC).", "Together these used 16 vCPU-hours."]}}